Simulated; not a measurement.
{"formula": "SrRh6Sn3Sb", "space_group": "P-6m2", "property": "Bader charges", "method": {"name": "r²SCAN, with Bader's analysis of the density", "program": "our DFT code", "known_error": "In our tests on over 100 crystals, our DFT code's and VASP's mean charges of an element differed by 0.01 e in the median, and by about 0.3 e at most, in perchlorates, where our DFT code's match a calculation with all the electrons."}, "notes": ["A Bader charge is not an oxidation state: in a salt it's usually smaller, and in an alloy it also counts how the atoms share the space.", "Our own script averages the atoms' charges, and gives any maximum of the density on a bond between two like atoms of a non-metal or metalloid to those atoms.", "Electrons between the atoms, as in an electride, count as an atom's unless the density has a maximum there.", "The values leave out spin–orbit coupling."], "structure": {"cell": {"a": 7.587, "c": 4.074}, "sites": [["Sr", "1a", 0, 0, 0], ["Rh", "3j", 0.532, 0.468, 0], ["Rh", "3k", 0.2051, 0.7949, 0.5], ["Sn", "3k", 0.8037, 0.1963, 0.5], ["Sb", "1c", "1/3", "2/3", 0]], "relaxed_in": "r²SCAN", "starting_structure": "a calculated one, made by putting other elements into a structure from the Materials Project or the Crystallography Open Database and relaxing it with the learned potential PET-OMat"}, "values": {"mean_charges_e": {"Sr": 1.38, "Rh": -0.55, "Sn": 0.41, "Sb": 0.66}, "mean_basin_volumes_Å3": {"Sr": 17.9, "Rh": 18.9, "Sn": 18.7, "Sb": 15.7}}, "ground_state": {"method": "r²SCAN", "program": "our DFT code", "energy_above_hull_meV_per_atom": 0, "magnetic_order": "none"}, "run_times": {"this_property": ["Our DFT code, r²SCAN single point with Bader charges (11 atoms, 588 k-points): 61 s on 4 vCPUs (AMD EPYC)."]}}